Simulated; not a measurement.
{"formula": "C14H9BrN2O2", "space_group": "P2_1", "property": "relaxed structure and formation energy", "method": {"name": "r²SCAN+rVV10", "program": "dft", "known_error": "On molecular and organic crystals with hydrogen in our tests, none with a Hubbard U, it put 14 formation energies 0.1 eV per atom below their measured enthalpies, and made volumes 5% too small, on average. Its competing phases and elements may have used any of our builds. Put on one zero, their energies agreed within 0.13 meV per atom in nine of ten, but about one magnetic run in fifty ended in another state."}, "notes": ["The hull is built from a list of measured and predicted phases of these elements, in the same method. Most of those were relaxed by a learned potential and then loosely by DFT, which in a few left the potential's cell as it was.", "The formation energy leaves out zero-point energy, which matters with so much hydrogen.", "The cohesive energy is relative to free atoms, and not to free molecules.", "An organic compound can lie far above the hull and still keep, since its bonds change only over high barriers.", "The groups are judged by their atoms' distances, and leave out bonds to metals.", "A label such as C1 counts that element's sites, in the structure's order.", "The formation energy is relative to graphite, H₂ molecules, O₂ molecules, N₂ molecules and solid Br₂.", "Our list of phases has no other structure of this formula, so none was compared.", "In a crystal of molecules, the gap in r²SCAN+rVV10 was typically 35 to 45% narrower than by G₀W₀ in our tests."], "values": {"formation_energy_eV_per_atom": -0.066, "energy_above_hull_meV_per_atom": 322, "cohesive_energy_eV_per_atom": 5.27, "band_gap_eV": 3.08, "gap_is_direct": false, "least_direct_gap_eV": 3.11, "density_g_per_cm3": 1.79, "volume_Å3_per_atom": 10.48, "magnetic_order": "none", "covalent_groups_of_non_metals_per_formula_unit": {"C14H9BrN2O2": 1}, "dimensions_of_bonding": 0, "is_polar": true, "nearest_neighbours_Å": {"H–O": 0.99, "C–H": 1.08, "C–N": 1.31, "C–O": 1.34, "C–C": 1.38, "C–Br": 1.9}, "neighbours": {"C1, C4, C6, C7, C9, C12, C13 and C14": "1 H at 1.08 Å and 2 C at 1.38 to 1.40 Å (C–C–C 119 to 121°)", "C2": "1 N at 1.31 Å, 1 O at 1.34 Å and 1 C at 1.44 Å", "C3": "2 N at 1.31 and 1.37 Å and 1 C at 1.46 Å", "C5 and C8": "3 C at 1.40 to 1.46 Å", "C10": "1 O at 1.34 Å and 2 C at 1.40 and 1.41 Å", "C11": "2 C at 1.39 Å (122° apart) and 1 Br at 1.90 Å", "H1, H2, H3, H4, H5, H7, H8 and H9": "1 C at 1.08 Å", "H6": "1 O at 0.99 Å, facing 1 N at 1.76 Å (O–H···N 147°)", "O1": "1 C at 1.34 Å and 1 N at 1.41 Å (C–O–N 107°)", "O2": "1 H at 0.99 Å and 1 C at 1.34 Å", "N1": "1 C at 1.31 Å and 1 O at 1.41 Å (C–N–O 104°)", "N2": "2 C at 1.31 and 1.37 Å (103° apart)", "Br": "1 C at 1.90 Å"}, "lowest_mixture_of_other_formulas": [{"formula": "C", "share_of_atoms": 0.482}, {"formula": "(NH4)2CO3·H2O", "space_group": "Pnma", "share_of_atoms": 0.304, "formation_energy_eV_per_atom": -0.855, "structure_is_from": "OQMD"}, {"formula": "NH4Br", "space_group": "P-43m", "share_of_atoms": 0.214, "formation_energy_eV_per_atom": -0.6, "structure_is_from": "the Materials Project"}], "energy_above_that_mixture_meV_per_atom": 322}, "structure": {"cell": {"a": 6.255, "b": 4.985, "c": 19.01, "beta": 97.92}, "sites": [["C", "2a", 0.0076, 0.0222, 0.3725], ["C", "2a", 0.0235, 0.882, 0.8001], ["C", "2a", 0.0377, 0.1934, 0.7264], ["C", "2a", 0.0466, 0.7992, 0.0817], ["C", "2a", 0.0689, 0.6742, 0.8524], ["C", "2a", 0.0934, 0, 0.1315], ["C", "2a", 0.0753, 0.7198, 0.5876], ["C", "2a", 0.1239, 0.4002, 0.6841], ["C", "2a", 0.164, 0.2737, 0.9532], ["C", "2a", 0.2827, 0.6443, 0.887], ["C", "2a", 0.291, 0.792, 0.6046], ["C", "2a", 0.3269, 0.443, 0.938], ["C", "2a", 0.34, 0.4756, 0.6998], ["C", "2a", 0.4244, 0.6724, 0.66], ["H", "2a", -0.0261, 0.8142, 0.5437], ["H", "2a", 0.1741, 0.9589, 0.386], ["H", "2a", 0.1714, 0.6621, 0.0699], ["H", "2a", 0.2, 0.1183, 0.9929], ["H", "2a", 0.2559, 0.0271, 0.1586], ["H", "2a", 0.3891, 0.9281, 0.8345], ["H", "2a", 0.4434, 0.3772, 0.7424], ["H", "2a", 0.4087, 0.2324, 0.3279], ["H", "2a", 0.4903, 0.4208, 0.965], ["O", "2a", 0.1791, 0.4273, 0.2304], ["O", "2a", 0.445, 0.8027, 0.8731], ["N", "2a", 0.169, 0.6362, 0.2797], ["N", "2a", 0.1633, 0.0412, 0.7761], ["Br", "2a", 0.4075, 1.0599, 0.5499]], "relaxed_in": "r²SCAN+rVV10", "before_relaxation": {"source": "a measured one from the Crystallography Open Database", "space_group": "P2_1", "cell": {"a": 6.395, "b": 5.079, "c": 19.625, "beta": 98.65}, "sites": [["C", "2a", 0.0008, 0, 0.3722], ["C", "2a", 0.0339, 0.879, 0.7972], ["C", "2a", 0.0431, 0.1755, 0.725], ["C", "2a", 0.058, 0.815, 0.0844], ["C", "2a", 0.0753, 0.6774, 0.8509], ["C", "2a", 0.0875, 0.009, 0.1328], ["C", "2a", 0.0969, 0.687, 0.5884], ["C", "2a", 0.133, 0.3778, 0.6838], ["C", "2a", 0.1581, 0.29, 0.9521], ["C", "2a", 0.2744, 0.6458, 0.8866], ["C", "2a", 0.2898, 0.764, 0.6054], ["C", "2a", 0.312, 0.455, 0.9368], ["C", "2a", 0.334, 0.454, 0.6981], ["C", "2a", 0.4179, 0.65, 0.6593], ["H", "2a", 0.0182, 0.7557, 0.5487], ["H", "2a", 0.144, 0.9602, 0.3825], ["H", "2a", 0.167, 0.7062, 0.0752], ["H", "2a", 0.1902, 0.1611, 0.9857], ["H", "2a", 0.2231, 0.0328, 0.1567], ["H", "2a", 0.4028, 0.8979, 0.8421], ["H", "2a", 0.4214, 0.3755, 0.7347], ["H", "2a", 0.4413, 0.2009, 0.3298], ["H", "2a", 0.4477, 0.439, 0.9613], ["O", "2a", 0.1703, 0.4163, 0.2318], ["O", "2a", 0.4421, 0.7949, 0.8737], ["N", "2a", 0.1599, 0.6222, 0.2813], ["N", "2a", 0.1748, 0.034, 0.7756], ["Br", "2a", 0.4054, 0.9994, 0.551]]}}, "measured": ["Measured at an unlisted temperature: a = 6.395 Å, b = 5.079 Å, c = 19.625 Å and β = 98.65° (Li et al., Acta Crystallographica E, 2007; COD 2216423). The relaxed volume is 6.8% smaller. In the measured cell, the relaxed fractional coordinates put every atom but H within 0.26 Å of its measured place, and every H within 0.38 Å. A measured place of H is often rough, above all where it was found with X-rays, which hardly see H and put it too near the atom that it is bonded to. One C atom's 2 nearest C in the measured crystal lie at a mean of 1.33 Å, and in the relaxed one the same atoms lie at a mean of 1.39 Å. Either the calculation or the measurement may be at fault, since published coordinates are often much less sure than the cell."], "notes_on_the_results": {"notes": ["DFT reaches this structure both by itself and after a learned potential has taken the relaxation's first steps. No distortion of lower symmetry was looked for, except any that an order of spins or orbitals brings, so the crystal may be unstable against one.", "Its volume ends 7% smaller than in the measured structure from which it began. The calculation leaves out thermal and zero-point expansion.", "The strongest bonds, judged by their lengths, form separate C₁₄H₉O₂N₂Br groups, and the shortest contact between those is H–H at 2.22 Å. Between atoms other than H it is C–C at 3.14 Å.", "No moments survive from a start with parallel spins.", "The band gap is indirect, from a point near k = (0.38, 0.48, −0.62) to a point near k = (0.33, 0, 0.33). The least direct gap lies at a point near k = (0.49, 0.46, −0.51). Here k is in the reciprocal axes of the conventional cell."]}, "run_times": {"relaxation_and_ground_state": ["The learned potential PET-MAD, first guess at the structure, which DFT may not use (56 atoms): 39 s on 4 vCPUs (AMD EPYC).", "r²SCAN+rVV10 single point, 2 runs (56 atoms, spin-polarised): 17 s (16 k-points) and 18 s (18 k-points) on 16 vCPUs (AMD EPYC).", "r²SCAN+rVV10 relaxation, 3 runs (56 atoms): from 29 s (12 k-points, 10 steps) to 41 s (16 k-points, 14 steps) on 16 vCPUs (AMD EPYC), summing to 1.7 min.", "r²SCAN+rVV10 single point with band energies, 4 runs (56 atoms, 18 k-points): from 14 s (bands at 10 k-points) to 32 s (bands at 69 k-points) on 16 vCPUs (AMD EPYC), summing to 89 s.", "Together these used 63 vCPU-minutes."]}}